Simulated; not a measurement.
{"formula": "KBaGdMo3O12", "space_group": "C2", "property": "electric field gradients and quadrupole couplings", "method": {"name": "r²SCAN", "program": "dft", "known_error": "In our tests on 74 crystals, none a known magnet or with a U, 83 quadrupole couplings lay typically 10% from the measured ones, but small ones can be far off, and in four salts with nearly degenerate d orbitals Fe's Mössbauer splittings were mostly 1.6 to 3 times too large."}, "notes": ["The gradients are for atoms at rest. Vzz is the tensor's principal value of largest size. A coupling is the size of eQVzz/h, for the isotope's tabulated quadrupole moment Q (Stone, IAEA, INDC(NDS)-0833, 2021). A site's number counts its element's sites in the structure's order.", "Spin–orbit coupling is left out, which can move the gradients at and beside Gd. In our tests it moved some heavy elements' by next to nothing, and Bi's in Bi₂Se₃ by over half.", "The gradient at Gd1 and Gd2 is less sure than the known error says: in our tests on three metals, Gd's was 0.4 to 1.6 times the measured one.", "The gradients are those of the magnetic state, whose order, uneven filling of the orbitals or slight distortion can give a site a gradient or an asymmetry that the structure's symmetry forbids. Where it makes a site's atoms differ, the largest is given. An NQR line leaves out the hyperfine field of that order, which would split it.", "The remaining notes are on the crystal's structure and ground state.", "In a wide-gap oxide of Ti, V, Nb, Ta, Mo or W, the gap in r²SCAN is typically 0 to 15% below the measured edge of absorption, by our tests.", "r²SCAN can choose the wrong magnetic order, or give one to a crystal that really has none."], "caution": "Some of these results are doubtful; see the notes after them.", "structure": {"cell": {"a": 17.483, "b": 12.17, "c": 5.333, "beta": 106.06}, "sites": [["K", "4c", 0.1643, -0.0018, 0.168], ["Ba", "4c", 0.1669, 0.249, 0.6758], ["Gd", "2a", 0, 0.7498, 0], ["Gd", "2b", 0, 0.51, 0.5], ["Mo", "2a", 0, 0.2774, 0], ["Mo", "2b", 0, 0.98, 0.5], ["Mo", "4c", 0.1566, 0.7368, 0.6486], ["Mo", "4c", 0.1558, 0.5154, 0.1503], ["O", "4c", 0.0407, 0.356, 0.7823], ["O", "4c", 0.0401, 0.8977, 0.2883], ["O", "4c", 0.076, 0.6644, 0.4051], ["O", "4c", 0.0759, 0.5871, 0.9071], ["O", "4c", 0.0769, 0.0648, 0.6795], ["O", "4c", 0.0781, 0.1949, 0.178], ["O", "4c", 0.11, 0.4366, 0.3527], ["O", "4c", 0.1107, 0.8135, 0.8499], ["O", "4c", 0.205, 0.4258, 0.9949], ["O", "4c", 0.2074, 0.8246, 0.4931], ["O", "4c", 0.2271, 0.5964, 0.3661], ["O", "4c", 0.2288, 0.6575, 0.8679]], "relaxed_in": "r²SCAN", "starting_structure": "a calculated one from the Materials Project"}, "values": {"sites": {"K": {"Vzz_1e21_V_per_m2": 1.34, "asymmetry": 0.92, "Vzz_axis": "at 89° to its shortest bond (to O)", "isotope": "39K", "quadrupole_coupling_size_MHz": 1.96, "highest_NQR_line_MHz": 1.11}, "Ba": {"Vzz_1e21_V_per_m2": 6.96, "asymmetry": 0.9, "isotope": "137Ba", "quadrupole_coupling_size_MHz": 39.7, "highest_NQR_line_MHz": 22.4}, "Gd1": {"Vzz_1e21_V_per_m2": 7.76, "asymmetry": 0.99, "isotope": "155Gd", "quadrupole_coupling_size_MHz": 238, "highest_NQR_line_MHz": 137}, "Gd2": {"Vzz_1e21_V_per_m2": -8.67, "asymmetry": 0.75, "isotope": "155Gd", "quadrupole_coupling_size_MHz": 266, "highest_NQR_line_MHz": 145}, "Mo1": {"Vzz_1e21_V_per_m2": -5.39, "asymmetry": 0.61, "isotope": "95Mo", "quadrupole_coupling_size_MHz": 2.86, "highest_NQR_line_MHz": 0.809}, "Mo2": {"Vzz_1e21_V_per_m2": -3.02, "asymmetry": 0.61, "isotope": "95Mo", "quadrupole_coupling_size_MHz": 1.61, "highest_NQR_line_MHz": 0.454}, "Mo3": {"Vzz_1e21_V_per_m2": -7.25, "asymmetry": 0.89, "isotope": "95Mo", "quadrupole_coupling_size_MHz": 3.86, "highest_NQR_line_MHz": 1.04}, "Mo4": {"Vzz_1e21_V_per_m2": -6.97, "asymmetry": 0.55, "isotope": "95Mo", "quadrupole_coupling_size_MHz": 3.71, "highest_NQR_line_MHz": 1.06}, "O1": {"Vzz_1e21_V_per_m2": 3.05, "asymmetry": 0.76, "isotope": "17O", "quadrupole_coupling_size_MHz": 1.89, "highest_NQR_line_MHz": 0.52}, "O2": {"Vzz_1e21_V_per_m2": 3.09, "asymmetry": 0.54, "isotope": "17O", "quadrupole_coupling_size_MHz": 1.91, "highest_NQR_line_MHz": 0.546}, "O3": {"Vzz_1e21_V_per_m2": 3.41, "asymmetry": 0.33, "isotope": "17O", "quadrupole_coupling_size_MHz": 2.11, "highest_NQR_line_MHz": 0.62}, "O4": {"Vzz_1e21_V_per_m2": 3.41, "asymmetry": 0.13, "isotope": "17O", "quadrupole_coupling_size_MHz": 2.11, "highest_NQR_line_MHz": 0.631}, "O5": {"Vzz_1e21_V_per_m2": 1.87, "asymmetry": 0.55, "isotope": "17O", "quadrupole_coupling_size_MHz": 1.16, "highest_NQR_line_MHz": 0.33}, "O6": {"Vzz_1e21_V_per_m2": -1.67, "asymmetry": 0.97, "isotope": "17O", "quadrupole_coupling_size_MHz": 1.04, "highest_NQR_line_MHz": 0.275}, "O7": {"Vzz_1e21_V_per_m2": 2.59, "asymmetry": 0.8, "isotope": "17O", "quadrupole_coupling_size_MHz": 1.6, "highest_NQR_line_MHz": 0.437}, "O8": {"Vzz_1e21_V_per_m2": 2.53, "asymmetry": 0.75, "isotope": "17O", "quadrupole_coupling_size_MHz": 1.57, "highest_NQR_line_MHz": 0.432}, "O9": {"Vzz_1e21_V_per_m2": -1.99, "asymmetry": 0.8, "isotope": "17O", "quadrupole_coupling_size_MHz": 1.23, "highest_NQR_line_MHz": 0.337}, "O10": {"Vzz_1e21_V_per_m2": 1.89, "asymmetry": 0.85, "isotope": "17O", "quadrupole_coupling_size_MHz": 1.17, "highest_NQR_line_MHz": 0.318}, "O11": {"Vzz_1e21_V_per_m2": 2.11, "asymmetry": 0.84, "isotope": "17O", "quadrupole_coupling_size_MHz": 1.31, "highest_NQR_line_MHz": 0.355}, "O12": {"Vzz_1e21_V_per_m2": -2.22, "asymmetry": 0.81, "isotope": "17O", "quadrupole_coupling_size_MHz": 1.38, "highest_NQR_line_MHz": 0.376}}}, "ground_state": {"method": "r²SCAN", "program": "dft", "energy_above_hull_meV_per_atom": 0, "magnetic_order": "ferrimagnetic", "kind_of_order_is_decided_in_this_method": false}, "notes_on_the_results": {"notes": ["Where the asymmetry is near 1, Vzz's sign and axis say little.", "The remaining notes are on the crystal's structure and ground state.", "The magnetic order is undecided, since the lowest states are too close to rank with confidence. Its opposed Gd moments are equal, as in an antiferromagnet, and it counts as ferrimagnetic only because no symmetry relates their sites."]}, "run_times": {"this_property": ["r²SCAN single point with electric field gradients (36 atoms, 80 k-points, spin-polarised): 3.1 min on 16 vCPUs (Intel Xeon)."]}}